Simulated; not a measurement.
{"series": "The Al adatom on Al3Nb (D022)", "what_changes": "the face", "about": "These values are gathered from the members' own records, and the series may have further members that aren't given here. A pair of members is compared in the methods that have both. The methods disagree on it if two put it in opposite orders, each by more than any stated margin, and it's otherwise too close to tell if one is within that margin. Signs are counted likewise. A percentage is null where the mean size is within the margin. Agreement between methods doesn't show that they're right.", "quantities": [{"quantity": "its migration barrier in the easiest direction, in eV", "methods_and_checks": ["Plane-wave DFT, on the structures of each member's meta-GGA, which began from a learned potential's search. PBEsol and RPBE are single points. A migration barrier is the highest saddle of the lowest route found on which the defect advances without end, over the lowest form that has the same atoms, which needn't lie on that route. The faces are bare and relaxed, and are ideal cuts unless a note says otherwise. A plane's energy here is the mean of an ideal cut's two sides, so a single face of another plane can be lower. This method missed its lab check. The main method differed from 11 measured barriers of a metal's own adatom, on faces of Al, Cu, Ir, Rh and W, by 22% on average (9 too high), and gave no value for 1 more. Our limit for passing is 20%. Vacancies, formation energies and compounds' faces are unchecked."], "members": [{"member": "(001)", "note": "Its cell has 80 sites. From the route's own lowest form its barrier is 0.67 eV in r²SCAN. In r²SCAN the Al adatom on (001) forms for under 0.15 eV, so in equilibrium this face wouldn't stay as it was cut. In r²SCAN the Al vacancy on (001) forms for under 0.15 eV, so in equilibrium this face wouldn't stay as it was cut.", "r²SCAN": 0.72, "PBEsol": 0.79, "RPBE": 0.67}, {"member": "(101)"}, {"member": "(103)"}, {"member": "(110)", "note": "Its cell has 64 sites.", "r²SCAN": 0.91, "PBEsol": 0.87, "RPBE": 0.84}, {"member": "(112)", "note": "Its cell has 80 sites. The search found other magnetic states, lower by up to 0.15 eV in r²SCAN. Their energies are used, but their structures weren't relaxed again. r²SCAN tends to overstate metals' magnetism.", "r²SCAN": 0.21, "PBEsol": 0.21, "RPBE": 0.17}]}, {"quantity": "its activation energy in the easiest direction, with its effective formation from the bulk at the exact composition, in eV", "methods_and_checks": ["Plane-wave DFT, on the structures of each member's meta-GGA, which began from a learned potential's search. PBEsol and RPBE are single points. A migration barrier is the highest saddle of the lowest route found on which the defect advances without end, over the lowest form that has the same atoms, which needn't lie on that route. The faces are bare and relaxed, and are ideal cuts unless a note says otherwise. A plane's energy here is the mean of an ideal cut's two sides, so a single face of another plane can be lower. This method missed its lab check. The main method differed from 11 measured barriers of a metal's own adatom, on faces of Al, Cu, Ir, Rh and W, by 22% on average (9 too high), and gave no value for 1 more. Our limit for passing is 20%. Vacancies, formation energies and compounds' faces are unchecked."], "members": [{"member": "(101)"}, {"member": "(110)", "note": "Its cell has 64 sites.", "r²SCAN": 1.55, "PBEsol": 1.47, "RPBE": 1.41}, {"member": "(112)", "note": "Its cell has 80 sites. The search found other magnetic states, lower by up to 0.15 eV in r²SCAN. Their energies are used, but their structures weren't relaxed again. r²SCAN tends to overstate metals' magnetism.", "r²SCAN": 1.03, "PBEsol": 1.02, "RPBE": 0.93}]}]}